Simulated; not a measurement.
{"formula": "La2MnTiO6", "space_group": "P2_1/c", "property": "band gap and magnetic moments under pressure", "method": {"name": "r²SCAN+U (U = 1.7 eV on Mn and 1.4 eV on Ti), from cells of slightly less and more volume with the shape and atoms relaxed, at 0 K", "program": "dft", "known_error": "In our tests of r²SCAN on nine mostly stiff crystals without moments, the gap's dE/d ln V was on average 1.0 eV from the measured one and its dE/dP 7 meV per GPa, though a soft crystal's error per GPa can be many times that, and those tests say nothing of a magnet's slopes."}, "notes": ["The remaining notes are on the crystal's structure and ground state.", "In our tests on oxides of divalent Mn or Ni, the gap in r²SCAN with a U was mostly too narrow, by up to 1.8 eV.", "r²SCAN+U can choose the wrong magnetic order, or give one to a crystal that really has none."], "values": {"gap_slope_with_pressure_meV_per_GPa": -36.3, "gap_slope_with_log_volume_eV": 5.75, "least_direct_gap_slope_with_log_volume_eV": 5.87, "log_moment_slope_with_log_volume": 0.1, "hydrostatic_bulk_modulus_GPa": 158}, "structure": {"cell": {"a": 5.606, "b": 5.723, "c": 9.736, "beta": 125.04}, "sites": [["La", "4e", 0.259, 0.0447, 0.7492], ["Mn", "2a", 0, 0, 0], ["Ti", "2d", 0.5, 0, 0.5], ["O", "4e", 0.1718, 0.0281, 0.2621], ["O", "4e", 0.2644, 0.6944, 0.0457], ["O", "4e", 0.3576, 0.2181, 0.0502]], "relaxed_in": "r²SCAN+U (U = 1.7 eV on Mn and 1.4 eV on Ti)", "starting_structure": "a calculated one from the Materials Project"}, "ground_state": {"method": "r²SCAN+U", "program": "dft", "energy_above_hull_meV_per_atom": 0, "band_gap_eV": 2.23, "magnetic_order": "antiferromagnetic"}, "notes_on_the_results": {"notes": ["With 2% less and more volume (steps of 0.02 in ln V), and the shape and atoms relaxed, in the same magnetic order, the pressure changes by +3.30 and −3.03 GPa, which is a bulk modulus of 158 GPa. Each 1% of volume changes a by 0.24%, b by 0.42% and c by 0.30%, and the angles too.", "The r²SCAN+U gap changes by −117 meV when squeezed and by +113 meV when stretched, so dE/d ln V is 5.75 eV and dE/dP is −36.3 meV per GPa.", "The least direct gap changes by −120 meV when squeezed and by +115 meV when stretched, so its dE/d ln V is 5.87 eV and its dE/dP is −37.0 meV per GPa.", "The integral of the spin density's size, which is 0.49 μB per atom, changes by −0.20% when squeezed and by +0.19% when stretched, so d ln m/d ln V is 0.10."]}, "run_times": {"this_property": ["r²SCAN+U relaxation in a fixed cell, 7 runs (40 atoms, 80 k-points, spin-polarised): from 87 s (2 steps) to 2.5 min (4 steps) on 16 vCPUs (AMD EPYC), summing to 13 min.", "r²SCAN+U single point with band energies, 3 runs (40 atoms, 80 k-points, bands at 35 k-points, spin-polarised): 67 to 71 s each on 16 vCPUs (AMD EPYC), summing to 3.5 min.", "Together these used 4.5 vCPU-hours."]}}